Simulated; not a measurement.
{"formula": "Li4Fe3V3W2O16", "space_group": "P1", "property": "relaxed structure and formation energy", "method": {"name": "r²SCAN+U (U = 2.5 eV on Fe, 1 eV on V and 3 eV on W)", "program": "dft", "known_error": "On oxides and halides with a U in our tests, it missed measured formation enthalpies by 0.03 eV per atom and volumes by 1% on average. Its competing phases and elements may have used any of our builds. Put on one zero, their energies agreed within 0.13 meV per atom in nine of ten, but about one magnetic run in fifty ended in another state."}, "notes": ["DFT took every step of the relaxation. No distortion of lower symmetry was looked for, except any that an order of spins or orbitals brings, so the crystal may be unstable against one.", "The values with spin–orbit coupling rest on a further run, with no atom moved and the spins started along c. All the others leave it out.", "The hull is built from a list of measured and predicted phases of these elements, in the same method. Most of those were relaxed by a learned potential and then loosely by DFT, which in a few left the potential's cell as it was.", "The energies of the metals with a U, and of O₂, F₂ and Cl₂, each have a shift that is fitted to measured formation enthalpies.", "A label such as Li1 counts that element's sites, in the structure's order.", "The formation energy is relative to bcc Li, Fe's fitted energy, V's fitted energy, W's fitted energy and O₂'s fitted energy.", "The formation energy isn't corrected for spin–orbit coupling.", "In our tests on oxides, the gap in r²SCAN with a U missed measured ones by 0.5 eV on average, and was about as often too wide as too narrow.", "r²SCAN+U can choose the wrong magnetic order, or give one to a crystal that really has none."], "caution": "Some of these results are doubtful; see the notes after them.", "structure": {"cell": {"a": 5.89, "b": 5.915, "c": 9.733, "alpha": 90.37, "beta": 90.6, "gamma": 119.67}, "sites": [["Li", "1a", 0, 0, 0], ["Li", "1a", 0.0151, 0.0076, 0.504], ["Li", "1a", 0.3398, 0.6646, 0.4226], ["Li", "1a", 0.67, 0.3276, 0.9237], ["Fe", "1a", 0.1784, 0.8284, 0.7278], ["Fe", "1a", 0.67, 0.835, 0.7269], ["Fe", "1a", 0.8239, 0.6523, 0.2306], ["V", "1a", 0.1922, 0.3468, 0.7353], ["V", "1a", 0.3516, 0.1708, 0.2284], ["V", "1a", 0.8403, 0.171, 0.2297], ["W", "1a", 0.3324, 0.6671, 1.0018], ["W", "1a", 0.6778, 0.3377, 0.5045], ["O", "1a", 0.0111, 0.0038, 0.8137], ["O", "1a", 0.0427, 0.5005, 0.8769], ["O", "1a", 0.1725, 0.8169, 0.1083], ["O", "1a", 0.1856, 0.3385, 0.1108], ["O", "1a", 0.3379, 0.6613, 0.6261], ["O", "1a", 0.3677, 0.1924, 0.5986], ["O", "1a", 0.4731, 0.5014, 0.8712], ["O", "1a", 0.4883, 0.954, 0.8868], ["O", "1a", 0.5259, 0.0435, 0.3595], ["O", "1a", 0.5267, 0.4788, 0.3598], ["O", "1a", 0.6626, 0.8204, 0.1092], ["O", "1a", 0.6703, 0.3228, 0.1226], ["O", "1a", 0.8401, 0.6593, 0.5836], ["O", "1a", 0.8532, 0.1947, 0.5971], ["O", "1a", 0.9657, 0.47, 0.3563], ["O", "1a", 1.0129, 1.0009, 0.3174]], "relaxed_in": "r²SCAN+U (U = 2.5 eV on Fe, 1 eV on V and 3 eV on W)", "before_relaxation": {"source": "a calculated one from the Materials Project", "space_group": "P1", "cell": {"a": 6.002, "b": 6.048, "c": 9.789, "alpha": 90.06, "beta": 90.15, "gamma": 119.63}, "sites": [["Li", "1a", 0, 0, 0], ["Li", "1a", 0.0079, 0.0009, 0.5021], ["Li", "1a", 0.3346, 0.6626, 0.4135], ["Li", "1a", 0.6677, 0.3271, 0.9168], ["Fe", "1a", 0.1719, 0.8364, 0.7205], ["Fe", "1a", 0.6685, 0.8348, 0.7214], ["Fe", "1a", 0.8294, 0.6538, 0.2282], ["V", "1a", 0.1858, 0.3479, 0.7295], ["V", "1a", 0.3425, 0.1661, 0.2258], ["V", "1a", 0.8302, 0.169, 0.2261], ["W", "1a", 0.3333, 0.6661, 0.9977], ["W", "1a", 0.677, 0.3414, 0.5005], ["O", "1a", 0.0155, 0.0305, 0.8132], ["O", "1a", 0.0428, 0.5046, 0.8667], ["O", "1a", 0.1656, 0.8171, 0.1021], ["O", "1a", 0.1736, 0.3393, 0.1053], ["O", "1a", 0.3199, 0.6374, 0.6243], ["O", "1a", 0.3417, 0.19, 0.6041], ["O", "1a", 0.4678, 0.5012, 0.8663], ["O", "1a", 0.481, 0.9515, 0.8767], ["O", "1a", 0.5182, 0.037, 0.3528], ["O", "1a", 0.5241, 0.4774, 0.3562], ["O", "1a", 0.6539, 0.8152, 0.1035], ["O", "1a", 0.6683, 0.3332, 0.1199], ["O", "1a", 0.8344, 0.6715, 0.5952], ["O", "1a", 0.8454, 0.1912, 0.5994], ["O", "1a", 0.9676, 0.4815, 0.3515], ["O", "1a", 0.9992, 0.9945, 0.3116]]}}, "values": {"formation_energy_eV_per_atom": -2.192, "energy_above_hull_meV_per_atom": 43, "band_gap_eV": 0.71, "gap_is_direct": false, "least_direct_gap_eV": 0.95, "density_g_per_cm3": 5.48, "volume_Å3_per_atom": 10.52, "magnetic_order": "ferrimagnetic", "kind_of_order_is_decided_in_this_method": false, "net_moment_μB_per_formula_unit": 1.0, "band_gap_with_spin_orbit_eV": 0.71, "dimensions_of_bonding": 3, "is_polar": true, "nearest_neighbours_Å": {"Li–O": 1.81, "W–O": 1.81, "Fe–O": 1.93, "V–O": 1.93}, "neighbours": {"Li1": "4 O (1 at 1.81, 2 at 2.04 and 1 at 2.10 Å) [LiO₄ tetrahedron, uneven bonds, angles 93 to 124°]", "Li2 and Li4": "4 O at 1.82 to 2.01 Å [LiO₄ tetrahedron, uneven bonds, angles 98 to 118°]", "Li3": "4 O at 1.98 to 2.05 Å [LiO₄ tetrahedron]", "Fe1 and Fe2": "6 O (2 at 1.93 to 1.95 and 4 at 2.20 to 2.27 Å, the nearest two 175 to 176° apart) [FeO₆ octahedron, uneven bonds, angles 73 to 101°]", "Fe3": "6 O at 1.97 to 2.16 Å [FeO₆ octahedron, angles 80 to 100°]", "V1, V2 and V3": "6 O at 1.93 to 2.18 Å [VO₆ octahedron, uneven bonds, angles 78 to 98°]", "W1 and W2": "6 O at 1.81 to 2.08 Å [WO₆ octahedron, uneven bonds, angles 77 to 101°]", "O1 and O5": "1 Li at 1.81 to 1.98 Å, 2 Fe at 1.93 to 1.95 Å and 1 V at 1.93 to 1.95 Å", "O2, O3, O6, O7 and O11": "1 W at 1.85 to 2.02 Å, 1 Li at 1.96 to 2.10 Å, 1 V at 1.94 to 2.15 Å and 1 Fe at 2.05 to 2.27 Å", "O4 and O9": "1 W at 2.01 to 2.05 Å, 1 Li at 2.04 to 2.05 Å and 2 V at 2.00 to 2.13 Å", "O8 and O13": "1 W at 1.81 to 1.87 Å, 1 Li at 1.95 to 1.96 Å and 2 Fe at 2.20 to 2.25 Å", "O10 and O15": "1 Fe at 2.00 to 2.06 Å, 1 Li at 2.00 to 2.01 Å, 1 V at 1.96 to 2.02 Å and 1 W at 2.05 to 2.08 Å", "O12 and O16": "1 Li at 1.82 to 1.94 Å, 2 V at 1.94 to 1.95 Å and 1 Fe at 1.97 to 1.98 Å", "O14": "1 W at 1.86 Å, 1 Li at 2.00 Å, 1 V at 2.18 Å and 1 Fe at 2.25 Å"}, "shortest_distances_of_other_pairs_Å": {"Li–Fe": 2.79, "Li–V": 2.8, "Fe–V": 2.83, "Fe–Fe": 2.88, "V–V": 2.88, "V–W": 3.06, "Fe–W": 3.11, "Li–W": 3.39, "Li–Li": 3.44}, "lowest_mixture_of_other_formulas": [{"formula": "Li2FeW2O8", "space_group": "P-1", "share_of_atoms": 0.361, "formation_energy_eV_per_atom": -2.226, "structure_is_from": "the Materials Project"}, {"formula": "FeV2O4", "space_group": "Fddd", "share_of_atoms": 0.347, "formation_energy_eV_per_atom": -2.248}, {"formula": "Li4WO5", "space_group": "P-1", "share_of_atoms": 0.159, "formation_energy_eV_per_atom": -2.373, "structure_is_by_analogy": true}, {"formula": "Fe3O4", "space_group": "Imma", "share_of_atoms": 0.069, "formation_energy_eV_per_atom": -1.65, "structure_is_from": "the Materials Project"}, {"formula": "Li3VO4", "space_group": "Pmn2_1", "share_of_atoms": 0.064, "formation_energy_eV_per_atom": -2.5, "structure_is_from": "the Materials Project"}], "energy_above_that_mixture_meV_per_atom": 43}, "notes_on_the_results": {"notes": ["Through its 4 O, each Li shares edges with 0 to 2 Fe and 0 to 2 V, and corners with 1 to 5 Fe, 1 to 5 V and 3 W. Through their 6 O, Fe1 and Fe2 each share edges with 1 Li, 2 Fe, 2 V and 1 W, and corners with 4 Li and 2 W. Through its 6 O, Fe3 shares edges with 1 Li, 4 V and 1 W, and corners with 4 Li and 2 W. Through its 6 O, V1 shares edges with 1 Li, 4 Fe and 1 W, and corners with 4 Li and 2 W. Through their 6 O, V2 and V3 each share edges with 1 Li, 2 Fe, 2 V and 1 W, and corners with 4 Li and 2 W. Through its 6 O, W1 shares edges with 2 Fe and 1 V, and corners with 6 Li, 2 Fe and 4 V. Through its 6 O, W2 shares edges with 1 Fe and 2 V, and corners with 6 Li, 4 Fe and 2 V.", "Started from a learned potential's guess instead, DFT ends with 4 of the 28 atoms over 0.15 Å from the places that are given, by up to 0.20 Å for O, and with other spins. That is 98 meV higher for all 28 atoms together, though on another k-mesh.", "No other structure of this formula was found to lie lower.", "The magnetic order is undecided, since the lowest states are too close to rank with confidence.", "Occupations of the d shells' natural orbitals, out of 1 for each spin, with U = 2.5 eV on Fe and 1 eV on V and 3 eV on W: Fe1, majority 1.00 × 2, 0.99 × 2, 0.96 and minority 0.97, 0.17, 0.07, 0.06 × 2; Fe2, majority 1.00 × 2, 0.99 × 2, 0.96 and minority 0.98, 0.16, 0.07, 0.06, 0.05; Fe3, majority 1.00 × 3, 0.99 × 2 and minority 0.29, 0.25, 0.15, 0.09, 0.07; V1, majority 0.98, 0.96, 0.29, 0.21, 0.18 and minority 0.24, 0.19, 0.12, 0.09, 0.06. Other sites are left out.", "The electrons with a U may settle in several states, and this is the lowest that a search found in this cell.", "The band gap is indirect, from the zone-boundary point k = (0.5, −0.5, 0) to the zone-boundary point k = (0.5, 0, 0). Both edges of the gap belong to the majority spin. The least direct gap within one spin lies at the zone-boundary point k = (0.5, 0, 0). Here k is in the reciprocal axes of the conventional cell."]}, "run_times": {"relaxation_and_ground_state": ["The learned potential PET-OMat, first guess at the structure, which DFT may not use (28 atoms): 17 s on 4 vCPUs (AMD EPYC).", "r²SCAN+U single point, 121 runs: from 11 s (56 atoms, 12 k-points, spin-polarised, light settings) to 4.5 min (56 atoms, 84 k-points, spin-polarised) on 16 vCPUs, summing to 3.0 h.", "r²SCAN+U search for the lowest filling of the orbitals, 3 runs (28 atoms, 12 k-points, spin-polarised, light settings): 1.9 to 35 min each on 4 vCPUs (Intel Xeon), summing to 67 min.", "r²SCAN+U search for the lowest filling of the orbitals (56 atoms, 8 k-points, spin-polarised, light settings): 55 s on 16 vCPUs (Intel Xeon).", "r²SCAN+U relaxation, 13 runs (spin-polarised): from 53 s (28 atoms, 32 k-points, 9 steps) to 5.2 min (28 atoms, 168 k-points, 2 steps) on 16 vCPUs, summing to 35 min.", "r²SCAN+U single point with band energies, 4 runs (28 atoms, spin-polarised): from 42 s (60 k-points, bands at 16 k-points) to 2.9 min (168 k-points, bands at 30 k-points) on 16 vCPUs, summing to 7.8 min.", "r²SCAN+U+SOC single point with band energies (28 atoms, 60 k-points, bands at 16 k-points): 3.4 min on 16 vCPUs (Intel Xeon).", "Together these used 64 vCPU-hours."]}}